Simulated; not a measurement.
{"formula": "La2GeI2", "space_group": "R-3m", "property": "one free layer's structure and bands, and the energy to peel it off the crystal", "method": {"name": "r²SCAN+rVV10, with HSE06 for the gap that is marked so", "program": "dft", "known_error": "In our tests its exfoliation energies lay within the wide scatter of measurements for three crystals and 35% under the one measurement for a fourth, the gaps of 11 monolayers were on average a fifth narrower than tunnelling spectra give on a substrate (which itself narrows them), and the ionisation energies of three dichalcogenides were within 0.15 eV of the usual values on a substrate, so that with the narrow gaps their affinities came out 0.4 to 0.6 eV too large, while wide-gap BN's ionisation energy was 1.5 eV too small. Those tests were all without HSE06."}, "notes": ["The layer's other figures leave out spin–orbit coupling.", "The shortest contact between the crystal's layers is I–I.", "The layer was relaxed with about 14 Å of vacuum between its images, keeping its symmetry, and wasn't tested for distortions or unstable vibrations. Its cell is converged to about 0.3% by its stress, with any steps made between relaxations in fixed cells.", "The space group and the ground state are the bulk crystal's, as are the sizes of the errors in the later notes, though their warnings about the method hold for the layer too."], "caution": "Some of these results are doubtful; see the notes after them.", "values": {"exfoliation_energy_meV_per_Å2": 12.8, "exfoliation_energy_meV_per_atom": 44, "layer_band_gap_eV": 0.62, "layer_gap_is_direct": null, "layer_least_direct_gap_eV": 0.63, "layer_least_direct_gap_at": "M", "layer_band_gap_hse06_eV": 0.73, "layer_band_gap_with_spin_orbit_eV": 0.55, "layer_ionisation_energy_eV": 5.07, "layer_electron_affinity_eV": 4.45, "layer_magnetic_order": "none", "layer_thickness_between_outermost_nuclei_Å": 7.49, "layer_strain_when_freed_percent": 0.0, "layer_spacing_in_the_crystal_Å": 10.83, "shortest_contact_between_layers_Å": 4.23}, "structure": {"free_layer": {"layer_group_in_its_standard_setting": "p-3m1", "cell": {"a": 4.47, "b": 4.47, "gamma": 120.0}, "columns": ["element", "x", "y", "height_Å"], "atoms": [["La", 0.6667, 0.3333, -1.681], ["La", 0.3333, 0.6667, 1.681], ["Ge", 0.0, 0.0, 0.0], ["I", 0.3333, 0.6667, -3.745], ["I", 0.6667, 0.3333, 3.745]], "relaxed_in": "r²SCAN+rVV10"}, "bulk_crystal": {"cell": {"a": 4.47, "c": 32.493}, "sites": [["La", "6c", 0, 0, 0.3851], ["Ge", "3a", 0, 0, 0], ["I", "6c", 0, 0, 0.2183]], "relaxed_in": "r²SCAN+rVV10", "starting_structure": "a measured one from the Crystallography Open Database"}}, "ground_state": {"method": "r²SCAN+rVV10", "program": "dft", "energy_above_hull_meV_per_atom": 0, "magnetic_order": "none"}, "notes_on_the_results": {"notes": ["The layer's gap comes out indirect, with its valence top at Γ and its conduction bottom at M, but by under 0.1 eV, too little for the method to settle.", "In HSE06, by the DFT code, at the same positions and without spin–orbit coupling, the layer's gap is 0.73 eV, direct or nearly so. The crystal's gap in HSE06 is 0.70 eV.", "In the DFT code's r²SCAN+rVV10, the layer's gap is 0.55 eV with spin–orbit coupling and 0.62 eV without.", "The remaining notes are on the crystal's structure and ground state.", "At its size, the gap in r²SCAN+rVV10 is typically 20 to 40% too narrow, by our tests, and can be under half the real one."]}, "run_times": {"this_property": ["r²SCAN+rVV10 single point, 7 runs (5 atoms): from 9 s to 17 s (both of those: 196 k-points) on 4 vCPUs (AMD EPYC), summing to 78 s.", "r²SCAN+rVV10 relaxation in a fixed cell (5 atoms, 49 k-points, cell with vacuum, 4 steps): 11 s on 4 vCPUs (AMD EPYC).", "r²SCAN+rVV10 single point with band energies, 4 runs (5 atoms, 49 k-points, cell with vacuum): from 10 s (bands at 16 k-points) to 12 s (bands at 39 k-points) on 4 vCPUs (AMD EPYC), summing to 45 s.", "HSE06 single point with band energies, 2 runs (5 atoms): 20 s (36 k-points, bands at 2 k-points, cell with vacuum) and 21 s (100 k-points, bands at 3 k-points) on 16 vCPUs (AMD EPYC).", "r²SCAN+rVV10+SOC single point with band energies (5 atoms, 36 k-points, bands at 8 k-points, cell with vacuum): 13 s on 16 vCPUs (AMD EPYC).", "Together these used 23 vCPU-minutes."]}}